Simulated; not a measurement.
{"formula": "CrNp2S6", "space_group": "P2_1/c", "property": "relaxed structure and formation energy", "method": {"name": "r²SCAN", "program": "dft", "known_error": "On compounds of Pa to Cm in our tests, with or without rVV10, it missed over 50 measured formation enthalpies by 0.07 to 0.08 eV per atom and 147 volumes by 2.2% on average."}, "notes": ["A learned potential took the relaxation's first steps, and DFT finished it. No distortion of lower symmetry was looked for, except any that an order of spins or orbitals brings, so the crystal may be unstable against one.", "The values with spin–orbit coupling rest on a further run, with no atom moved and the spins started along c. All the others leave it out. With Pa to Cm we haven't tested the coupling's effect on the formation energy against measurement, and it can differ much between functionals and between programs.", "The hull is built from a list of measured and predicted phases of these elements, in the same method. Most of those were relaxed by a learned potential and then loosely by DFT, which in a few left the potential's cell as it was.", "In our tests the cohesive energies of 22 transition metals missed by 0.4 eV per atom on average, and a compound carries its elements' errors in proportion.", "In our tests the cohesive energies of Th to Cm missed by up to 1 eV per atom.", "The states at the Fermi level are averaged over about 0.1 eV.", "A label such as S1 counts that element's sites, in the structure's order.", "Our list of phases has no other structure of this formula, so none was compared.", "A partly filled 5f shell has several states in r²SCAN, and a calculation can end in one that is up to 0.1 eV per atom above the lowest, with another gap and another ranking of the magnetic orders.", "The moments on neptunium are the spins alone, without the orbital moment, which opposes the spin and is usually as large or larger. The real moments on neptunium, and their order, may be quite different, or they may vanish.", "Neptunium has no stable isotope, so this crystal is radioactive.", "Without a U, r²SCAN can turn an insulating sulfide or selenide with moments into a metal, as r²SCAN did GaV₄S₈ in our tests, though most such metals had no gap in HSE06 either.", "r²SCAN can give a metal moments that are too large, or that the real one lacks, and can choose the wrong order."], "caution": "Some of these results are doubtful; see the notes after them.", "values": {"formation_energy_eV_per_atom": -1.472, "energy_above_hull_meV_per_atom": 81, "cohesive_energy_eV_per_atom": 4.8, "band_gap_eV": 0.0, "states_at_fermi_level_per_eV_per_atom": 0.28, "unenhanced_sommerfeld_coefficient_mJ_per_K2_per_mol_of_atoms": 0.66, "density_g_per_cm3": 6.55, "volume_Å3_per_atom": 20.24, "magnetic_order": "ferromagnetic", "kind_of_order_is_decided_in_this_method": true, "net_moment_μB_per_formula_unit": 8.07, "formation_energy_with_spin_orbit_eV_per_atom": -1.466, "band_gap_with_spin_orbit_eV": 0.0, "states_at_fermi_level_with_spin_orbit_per_eV_per_atom": 0.27, "dimensions_of_bonding": 3, "is_polar": false, "nearest_neighbours_Å": {"Cr–S": 2.35, "Np–S": 2.64}, "neighbours": {"Cr": "6 S (2 at 2.35, 2 at 2.38 and 2 at 2.39 Å) [CrS₆ octahedron, angles 86 to 94°]", "Np": "8 S at 2.64 to 2.90 Å [1 more S at 3.82 Å]", "S1": "1 Cr at 2.35 Å and 2 Np at 2.64 and 2.72 Å", "S2": "1 Cr at 2.39 Å and 3 Np (1 at 2.83, 1 at 2.85 and 1 at 2.88 Å)", "S3": "1 Cr at 2.38 Å and 3 Np (1 at 2.74, 1 at 2.82 and 1 at 2.90 Å)"}, "shortest_distances_of_other_pairs_Å": {"Cr–Np": 3.4}, "lowest_mixture_of_other_formulas": [{"formula": "CrNp8S17", "space_group": "C2/m", "share_of_atoms": 0.51, "formation_energy_eV_per_atom": -1.834, "structure_is_by_analogy": true}, {"formula": "NpS3", "space_group": "P2_1/m", "share_of_atoms": 0.261, "formation_energy_eV_per_atom": -1.451, "structure_is_by_analogy": true}, {"formula": "Cr2S3", "space_group": "R-3", "share_of_atoms": 0.229, "formation_energy_eV_per_atom": -1.044, "structure_is_from": "the Materials Project"}], "energy_above_that_mixture_meV_per_atom": 81}, "structure": {"cell": {"a": 6.15, "b": 7.066, "c": 10.351, "beta": 125.9}, "sites": [["Cr", "2a", 0, 0, 0], ["Np", "4e", 0.2823, 0.1219, 0.7488], ["S", "4e", 0.1335, 0.0323, 0.263], ["S", "4e", 0.2083, 0.6964, 0.0605], ["S", "4e", 0.385, 0.1663, 0.0588]], "relaxed_in": "r²SCAN", "before_relaxation": {"source": "a calculated one from the Alexandria database", "left_out_as_compressed": true, "compared_with": "the relaxed cell, which is over 3% larger"}}, "notes_on_the_results": {"notes": ["Through its 6 S, Cr shares faces with 2 Np, edges with 4 Np, and corners with 2 Np. Through its 8 S, Np shares a face with 1 Cr, edges with 2 Cr and 4 Np, and corners with 1 Cr and 6 Np.", "The formation energy is relative to antiferromagnetic bcc Cr, α-Np and orthorhombic S₈.", "It has no gap, as the valence and conduction bands overlap, by at least 0.54 eV. r²SCAN puts the filled 5f levels of neptunium too high and the empty ones too low, which can close a gap, and then makes its magnetic order unreliable.", "With spin–orbit coupling it has no gap, as the valence and conduction bands, of both spins together, overlap by at least 0.48 eV. Without it there is none, as they overlap by at least 0.54 eV. The two overlaps come from different k-points, so a change in them needn't all be the coupling's."]}, "run_times": {"relaxation_and_ground_state": ["The learned potential PET-OMat, first guess at the structure, which DFT may not use (18 atoms): 8 s on 4 vCPUs (Intel Xeon).", "r²SCAN single point (18 atoms, 36 k-points, spin-polarised): 2.8 min on 4 vCPUs (Intel Xeon).", "r²SCAN single point, 15 runs: from 61 s (18 atoms, 120 k-points, light settings) to 6.1 min (18 atoms, 240 k-points, spin-polarised) on 16 vCPUs (Intel Xeon), summing to 41 min.", "r²SCAN relaxation, 2 runs (spin-polarised): 5.4 min (36 atoms, 54 k-points, 5 steps) and 10 min (18 atoms, 120 k-points, 8 steps) on 16 vCPUs (Intel Xeon).", "r²SCAN single point with band energies, 3 runs (18 atoms, 240 k-points, spin-polarised): from 3.4 min (bands at 10 k-points) to 5.4 min (bands at 200 k-points) on 16 vCPUs (Intel Xeon), summing to 12 min.", "r²SCAN single point with density of states (18 atoms, 54 k-points, 432-point k-mesh for the density of states, spin-polarised): 89 s on 16 vCPUs (Intel Xeon).", "r²SCAN+SOC single point with density of states (18 atoms, 54 k-points, 432-point k-mesh for the density of states): 23 min on 16 vCPUs (Intel Xeon).", "r²SCAN+SOC single point with band energies (18 atoms, 54 k-points, bands at 19 k-points): 16 min on 16 vCPUs (Intel Xeon).", "Together these used 29 vCPU-hours."]}}